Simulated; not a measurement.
{"formula": "HfMnRuPt", "space_group": "F-43m", "property": "Bader charges", "method": {"name": "r²SCAN, with Bader's analysis of the density", "program": "our DFT code", "known_error": "In our tests on over 100 crystals, our DFT code's and VASP's mean charges of an element differed by 0.01 e in the median, and by about 0.3 e at most, in perchlorates, where our DFT code's match a calculation with all the electrons."}, "notes": ["A Bader charge is not an oxidation state: in a salt it's usually smaller, and in an alloy it also counts how the atoms share the space.", "Our own script averages the atoms' charges, and gives any maximum of the density on a bond between two like atoms of a non-metal or metalloid to those atoms.", "Electrons between the atoms, as in an electride, count as an atom's unless the density has a maximum there.", "The values leave out spin–orbit coupling.", "The remaining notes are on the crystal's structure and ground state.", "r²SCAN can give a metal moments that are too large, or that the real one lacks, and can choose the wrong order."], "structure": {"cell": {"a": 6.347}, "sites": [["Hf", "4a", 0, 0, 0], ["Mn", "4b", 0.5, 0.5, 0.5], ["Ru", "4c", 0.25, 0.25, 0.25], ["Pt", "4d", 0.75, 0.75, 0.75]], "relaxed_in": "r²SCAN", "starting_structure": "a calculated one from the Alexandria database"}, "values": {"mean_charges_e": {"Hf": 1.77, "Mn": 0.79, "Ru": -0.93, "Pt": -1.63}, "mean_basin_volumes_Å3": {"Hf": 12.1, "Mn": 11.1, "Ru": 18.9, "Pt": 21.9}}, "ground_state": {"method": "r²SCAN", "program": "our DFT code", "energy_above_hull_meV_per_atom": 83, "magnetic_order": "ferromagnetic"}, "run_times": {"this_property": ["Our DFT code, r²SCAN single point with Bader charges (4 atoms, 15×15×15 k-mesh, spin-polarised): 78 s on 4 vCPUs (Intel Xeon)."]}}